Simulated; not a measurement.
{"formula": "C18H14O", "space_group": "P-1", "property": "electric field gradients and quadrupole couplings", "method": {"name": "r²SCAN+rVV10", "program": "dft", "known_error": "In our tests on 74 crystals, 83 quadrupole couplings of various elements lay typically 10% from the measured ones, and within 25% four times in five, though small ones can be far off."}, "notes": ["The gradients are for atoms at rest. Vzz is the tensor's principal value of largest size. A coupling is the size of eQVzz/h, for the isotope's tabulated quadrupole moment Q (Stone, IAEA, INDC(NDS)-0833, 2021). A site's number counts its element's sites in the structure's order.", "Our tests had no ²H. Where water or a CH₃, NH₃ or NH₄ group turns, a measured coupling is an average, and can be far smaller.", "The remaining notes are on the crystal's structure and ground state.", "In a crystal of molecules, the gap in r²SCAN+rVV10 was typically 35 to 45% narrower than by G₀W₀ in our tests."], "structure": {"cell": {"a": 7.109, "b": 7.416, "c": 12.391, "alpha": 76.54, "beta": 89.5, "gamma": 68.77}, "sites": [["C", "2i", 0.148, 0.5021, 0.1815], ["C", "2i", 0.1603, 0.343, 0.1357], ["C", "2i", 0.163, 0.4798, 0.2964], ["C", "2i", 0.1887, 0.1576, 0.2049], ["C", "2i", 0.1927, 0.2935, 0.3655], ["C", "2i", 0.2061, 0.1354, 0.3193], ["C", "2i", 0.2198, 0.2263, 0.4909], ["C", "2i", 0.2515, 0.9516, 0.408], ["C", "2i", 0.2586, 0.0059, 0.5144], ["C", "2i", 0.2868, 0.0771, 0.7584], ["C", "2i", 0.2947, 0.0702, 0.8712], ["C", "2i", 0.2928, 0.8711, 0.6144], ["C", "2i", 0.2988, 0.9055, 0.725], ["C", "2i", 0.3104, 0.8966, 0.9506], ["C", "2i", 0.3198, 0.7297, 0.8057], ["C", "2i", 0.322, 0.726, 0.9181], ["C", "2i", 0.3264, 0.6534, 0.6277], ["C", "2i", 0.334, 0.5636, 0.7532], ["H", "2i", 0.0845, 0.3067, 0.5286], ["H", "2i", 0.1249, 0.647, 0.1267], ["H", "2i", 0.1475, 0.3653, 0.046], ["H", "2i", 0.1569, 0.6047, 0.3294], ["H", "2i", 0.1975, 0.0312, 0.1726], ["H", "2i", 0.207, 0.6383, 0.58], ["H", "2i", 0.2073, 0.5147, 0.7736], ["H", "2i", 0.2743, 0.2134, 0.6983], ["H", "2i", 0.2888, 0.2011, 0.8979], ["H", "2i", 0.3161, 0.8945, 0.0383], ["H", "2i", 0.3341, 0.5911, 0.9798], ["H", "2i", 0.3454, 0.2565, 0.5234], ["H", "2i", 0.4661, 0.5774, 0.5925], ["H", "2i", 0.4733, 0.4334, 0.7833], ["O", "2i", 0.2836, 0.7846, 0.3933]], "relaxed_in": "r²SCAN+rVV10", "starting_structure": "a measured one from the Crystallography Open Database"}, "values": {"sites": {"C1": {"Vzz_1e21_V_per_m2": 3.15, "asymmetry": 0.13}, "C2": {"Vzz_1e21_V_per_m2": 2.68, "asymmetry": 0.19}, "C3": {"Vzz_1e21_V_per_m2": 2.98, "asymmetry": 0.16}, "C4": {"Vzz_1e21_V_per_m2": 3.16, "asymmetry": 0.1}, "C5": {"Vzz_1e21_V_per_m2": 3.32, "asymmetry": 0.38}, "C6": {"Vzz_1e21_V_per_m2": 2.7, "asymmetry": 0.21}, "C7": {"Vzz_1e21_V_per_m2": 0.62, "asymmetry": 0.58}, "C8": {"Vzz_1e21_V_per_m2": 4.28, "asymmetry": 0.17}, "C9": {"Vzz_1e21_V_per_m2": 1.5, "asymmetry": 0.78}, "C10": {"Vzz_1e21_V_per_m2": 3.01, "asymmetry": 0.12}, "C11": {"Vzz_1e21_V_per_m2": 2.73, "asymmetry": 0.16}, "C12": {"Vzz_1e21_V_per_m2": 3.66, "asymmetry": 0.36}, "C13": {"Vzz_1e21_V_per_m2": 2.55, "asymmetry": 0.36}, "C14": {"Vzz_1e21_V_per_m2": 3.09, "asymmetry": 0.17}, "C15": {"Vzz_1e21_V_per_m2": 3.43, "asymmetry": 0.25}, "C16": {"Vzz_1e21_V_per_m2": 2.61, "asymmetry": 0.16}, "C17": {"Vzz_1e21_V_per_m2": 1.08, "asymmetry": 0.37}, "C18": {"Vzz_1e21_V_per_m2": 0.65, "asymmetry": 0.66}, "H1": {"Vzz_1e21_V_per_m2": 2.7, "asymmetry": 0.02, "isotope": "2H", "quadrupole_coupling_size_MHz": 0.187, "highest_NQR_line_MHz": 0.141}, "H2": {"Vzz_1e21_V_per_m2": 2.86, "asymmetry": 0.05, "isotope": "2H", "quadrupole_coupling_size_MHz": 0.198, "highest_NQR_line_MHz": 0.151}, "H3": {"Vzz_1e21_V_per_m2": 2.9, "asymmetry": 0.06, "isotope": "2H", "quadrupole_coupling_size_MHz": 0.2, "highest_NQR_line_MHz": 0.153}, "H4": {"Vzz_1e21_V_per_m2": 2.73, "asymmetry": 0.06, "isotope": "2H", "quadrupole_coupling_size_MHz": 0.188, "highest_NQR_line_MHz": 0.144}, "H5": {"Vzz_1e21_V_per_m2": 2.92, "asymmetry": 0.05, "isotope": "2H", "quadrupole_coupling_size_MHz": 0.202, "highest_NQR_line_MHz": 0.154}, "H6": {"Vzz_1e21_V_per_m2": 2.82, "asymmetry": 0.03, "isotope": "2H", "quadrupole_coupling_size_MHz": 0.195, "highest_NQR_line_MHz": 0.148}, "H7": {"Vzz_1e21_V_per_m2": 2.73, "asymmetry": 0.02, "isotope": "2H", "quadrupole_coupling_size_MHz": 0.189, "highest_NQR_line_MHz": 0.142}, "H8": {"Vzz_1e21_V_per_m2": 2.92, "asymmetry": 0.07, "isotope": "2H", "quadrupole_coupling_size_MHz": 0.202, "highest_NQR_line_MHz": 0.155}, "H9": {"Vzz_1e21_V_per_m2": 2.91, "asymmetry": 0.06, "isotope": "2H", "quadrupole_coupling_size_MHz": 0.201, "highest_NQR_line_MHz": 0.154}, "H10": {"Vzz_1e21_V_per_m2": 2.91, "asymmetry": 0.06, "isotope": "2H", "quadrupole_coupling_size_MHz": 0.201, "highest_NQR_line_MHz": 0.154}, "H11": {"Vzz_1e21_V_per_m2": 2.87, "asymmetry": 0.06, "isotope": "2H", "quadrupole_coupling_size_MHz": 0.199, "highest_NQR_line_MHz": 0.152}, "H12": {"Vzz_1e21_V_per_m2": 2.68, "asymmetry": 0.02, "isotope": "2H", "quadrupole_coupling_size_MHz": 0.185, "highest_NQR_line_MHz": 0.14}, "H13": {"Vzz_1e21_V_per_m2": 2.73, "asymmetry": 0.02, "isotope": "2H", "quadrupole_coupling_size_MHz": 0.189, "highest_NQR_line_MHz": 0.143}, "H14": {"Vzz_1e21_V_per_m2": 2.75, "asymmetry": 0.02, "isotope": "2H", "quadrupole_coupling_size_MHz": 0.19, "highest_NQR_line_MHz": 0.143}, "O": {"Vzz_1e21_V_per_m2": -16.7, "asymmetry": 0.07, "Vzz_axis": "at 89° to its shortest bond (to C)", "isotope": "17O", "quadrupole_coupling_size_MHz": 10.3, "highest_NQR_line_MHz": 3.1}}}, "ground_state": {"method": "r²SCAN+rVV10", "program": "dft", "energy_above_hull_meV_per_atom": 163, "magnetic_order": "none"}, "notes_on_the_results": {"notes": ["By Löwdin's projections, O's p orbital along the axis of Vzz holds 1.85 electrons, and the two across it 1.46 each on average. These counts move charge from anions to cations, so they compare only between sites with like neighbours, and to about 0.03 electron. In our tests such counts followed large changes of a gradient, but not always those of about 10%."]}, "run_times": {"this_property": ["r²SCAN+rVV10 single point with electric field gradients (66 atoms, 80 k-points): 39 s on 16 vCPUs (Intel Xeon).", "r²SCAN+rVV10 single point (66 atoms, 80 k-points): 48 s on 16 vCPUs (Intel Xeon).", "Together these used 23 vCPU-minutes."]}}